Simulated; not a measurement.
{"formula": "B4C", "space_group": "Cm", "property": "point defect", "of": {"defect": "H on C's site", "site": ["C", "2a", 0.5729, 0, 0.9234]}, "method": {"name": "HSE06 supercell at one k-point, with the atoms relaxed from where r²SCAN left them after a search in PBEsol, and corrected for its size, with r²SCAN's changes of energy in a larger supercell of 315 atoms", "program": "VASP 6.6.1, with our DFT code for the band gap and the permittivities, and pydefect 0.10.1 for the correction", "known_error": "This sort of defect wasn't checked systematically, but donors' levels deeper than 0.1 eV were 0.3 eV from measured ones on average, and anion vacancies' 0.5 eV; those tests had no larger supercell and no relaxation in the hybrid. This method failed a later check on impurities of many sorts, though it would have passed without the cases in Ge. It missed 11 of 52 measured levels, and we allowed at most a fifth. With each missed one put at a band edge, it was off by 17% of the gap on average, and a guess of mid-gap by 24%. That leaves out 54 more, which it hadn't settled or hadn't been run for. Of the 33 in hosts other than Ge it missed 2, and was off by 9%, against that guess's 24%."}, "notes": ["Only the nearest neighbours are listed, so longer bonds may be left out. An element's sites are numbered in the order in which the structure lists them.", "The remaining notes are on the crystal's structure and ground state.", "The gap in r²SCAN is typically 20 to 30% too narrow, by our tests."], "caution": "Some of these results are doubtful; see the notes after them.", "structure": {"cell": {"a": 8.753, "b": 5.594, "c": 5.045, "beta": 118.8}, "sites": [["B", "2a", 0, 0, 0], ["B", "2a", 0.1853, 0, 0.6569], ["B", "2a", 0.3835, 0, 0.6313], ["B", "2a", 0.694, 0, 0.8085], ["B", "4b", 0.0249, 0.1625, 0.324], ["B", "4b", 0.1327, 0.2567, 0.1186], ["B", "4b", 0.251, 0.2543, 0.5142], ["B", "4b", 0.3567, 0.161, 0.3041], ["C", "2a", 0.1965, 0, 0.9945], ["C", "2a", 0.5729, 0, 0.9234], ["C", "2a", 0.8176, 0, 0.701]], "relaxed_in": "r²SCAN", "starting_structure": "a calculated one from the Alexandria database"}, "values": {"host_band_gap_eV": 3.79, "stable_charges": [1, 0, -1], "transition_levels": [{"charges": "+1/0", "above_valence_band_eV": 0.42, "below_conduction_band_eV": 3.37}, {"charges": "0/-1", "above_valence_band_eV": 1.0, "below_conduction_band_eV": 2.79}], "capture_of_a_carrier": {"charge_before": 0, "captures": "electron", "zero_phonon_line_eV": 2.79, "relaxation_energy_eV": 0.6, "mean_phonon_energy_meV": 86, "huang_rhys_factor": 7.0, "classical_barrier_to_nonradiative_capture_eV": 1.99, "emission_peak_if_radiative_eV": 2.19, "emission_width_at_300_K_eV": 0.56}}, "ground_state": {"method": "r²SCAN", "program": "our DFT code", "energy_above_hull_meV_per_atom": 0, "magnetic_order": "none"}, "notes_on_the_results": {"notes": ["Charges from +1 to −1 were calculated, in a supercell of 120 atoms whose images lie 10.1 Å apart. There, at one mean-value k-point, away from Γ, VASP relaxed 56 defect structures with PBEsol, and then, with r²SCAN, the best at each charge that the defect held. A relaxation stops, often at its first step in the second functional, once it is predicted to gain under 4 meV more in the first or 8 meV in the second, and that gain is counted. One that runs out of steps may have up to 50 meV left. The size correction (after Kumagai and Oba) uses a static permittivity of 7.3 to 8.2 by axis. Each of three sites of C had its own search through the charges. The numbers here are for the site C2, on which the defect costs least in r²SCAN, to within 0.05 eV, at a charge of 0.", "VASP then relaxed the perfect cell and three of the defect's structures in HSE06, on the same lattice. The perfect cell's atoms hardly moved. The valence-band top is the perfect cell's highest level, moved by r²SCAN's step from its k-point to the true top. The gap of 3.79 eV is HSE06's by our DFT code on r²SCAN's structure, less the 0.01 eV by which relaxing narrowed it at the cell's k-point.", "With r²SCAN, VASP also relaxed the states that are stable or nearly so in a larger supercell, of 315 atoms whose images lie 13.3 Å apart, and corrected them likewise. That changed their energies by +0.01 eV at +1, 0.00 eV at 0 and −0.03 eV at −1. HSE06 wasn't run in that cell, and its energies at those charges are given the same changes.", "As the Fermi level rises through the gap, the defect's charge goes from +1 to 0, then −1. (+1/0) lies 0.42 eV above the valence-band top and 3.37 eV below the conduction-band bottom. (0/−1) lies 1.00 eV above the valence-band top and 2.79 eV below the conduction-band bottom.", "Counting from the valence-band top, the study from r²SCAN's energies, in HSE06's gap of 3.80 eV on r²SCAN's structure, has (+1/0) at 0.45 eV; (0/−1) at 1.12 eV.", "At a charge of +1, it has 2 B at 1.26 to 1.39 Å, where C had 4 B at 1.44 to 1.61 Å (of which 2 B are now 1.89 to 2.49 Å away), and lies 0.9 Å off the site. At a charge of 0, with one unpaired electron and 64% of the atoms' spin on three B, it has 3 B at 1.31 to 1.65 Å, where C had 4 B at 1.44 to 1.61 Å (of which 1 B is now 2.53 Å away), and lies 0.9 Å off the site. At a charge of −1, it has 3 B at 1.25 to 1.59 Å, where C had 4 B at 1.44 to 1.61 Å (of which 1 B is now 2.53 Å away), and lies 0.9 Å off the site, and one B atom has moved 0.8 Å towards the defect's site.", "The defect's own relaxation in HSE06 gained 0.03 eV at +1, 0.01 eV at 0 and 0.01 eV at −1.", "At a charge of 0 the defect can capture an electron from the conduction-band bottom, which frees 2.79 eV. The atoms then move, by 1.0 amu^½ Å in mass-weighted distance, and give 0.60 eV to phonons, so the emission peaks at 2.19 eV. Of that relaxation, 0.03 eV is the correction for the cell's size, mostly for the ions' polarisation beyond it. The motion and its forces are only those within the cell. By the forces that set off that motion, the phonons' mean energy is 86 meV, and so the Huang–Rhys factor is 7.0. That makes the band 0.54 eV wide at half its height in the cold, and 0.56 eV at 300 K. The two states' parabolas cross 2.0 eV up, which is the classical barrier to capture without light. Any error in HSE06's gap passes into these energies. Stiff modes rule the phonons' mean energy, so the Huang–Rhys factor is a lower bound. In our one test, HSE06 put the emission of C in GaN 0.6 eV too low.", "The levels on the other sites are only for information, and are from r²SCAN's energies in the first supercell, counted from HSE06's valence-band top. On C3 it costs 0.03 eV more in mid-gap, and has (+1/0) at 0.49 eV; (0/−1) at 1.08 eV. On C1 it costs 1.97 eV more in mid-gap, and has (+1/0) at 0.79 eV; (0/−1) at 1.58 eV; (−1/−2) at 2.60 eV; (−2/−3) at 3.29 eV.", "HSE06 often makes so wide a gap too narrow, by a few tenths of an eV or, in the widest, by over 2 eV, so levels may lie further from one edge or both than is given, and one just inside the true gap may be missed.", "The functionals r²SCAN, HSE06 and DD-RSH-CAM agree that this defect can turn positive (a donor level) or negative (an acceptor level), and that it is stable at a charge of +1, 0 and −1. A level counts here however deep it is, and needn't dope the crystal. Of the levels that can be compared, (+1/0) differs most: r²SCAN, HSE06 and DD-RSH-CAM put it 12%, 11% and 14% of the way up their gaps, and differ by 3% of the gap. These results aren't independent: each hybrid starts from r²SCAN's structures and spins and tries no other charge, and r²SCAN takes HSE06's band edges."]}, "run_times": {"this_property": ["Our DFT code, r²SCAN single point (15 atoms, 80 k-points): 5 s on 4 vCPUs (AMD EPYC).", "Our DFT code, HSE06 single point with band energies (15 atoms, 60 k-points, bands at 4 k-points): 23 s on 16 vCPUs (AMD EPYC).", "Our DFT code, r²SCAN single point with band energies (15 atoms, 180 k-points, bands at 4 k-points): 7 s on 4 vCPUs (AMD EPYC).", "Our DFT code, r²SCAN DFPT Γ-point phonons, permittivity and Born charges with their ground state (15 atoms, 80 k-points, further k-points of its own for the field's response): 17 s on 16 vCPUs (AMD EPYC).", "pydefect, finite-size charge corrections, 58 runs: 2 to 3 s each on 4 vCPUs, summing to 2.1 min.", "Its runs, timed or not, include those on the perfect crystal, and the semilocal search for the defect's structures."]}}